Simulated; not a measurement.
{"formula": "Cu3(PO4)F3", "space_group": "R3", "property": "magnetic ground state among collinear orders", "method": {"name": "r²SCAN", "program": "dft", "known_error": "On insulators without a U in our tests, it told rightly whether a magnet has a net moment or is an antiferromagnet in 124 of 135, missed measured ordered moments by 0.4 μB on average, and gave an order to 9 of 22 that really have none. Its competing phases and elements may have used any of our builds. Put on one zero, their energies agreed within 0.13 meV per atom in nine of ten, but about one magnetic run in fifty ended in another state."}, "notes": ["The moments are spins alone, and a site's is that within a sphere whose radius is about 0.4 of its atom's shortest bond.", "A label such as O1 counts that element's sites, in the structure's order."], "caution": "Some of these results are doubtful; see the notes after them.", "structure": {"cell": {"a": 11.045, "c": 4.484}, "sites": [["Cu", "9b", 0.0329, 0.187, 0], ["P", "3a", 0, 0, 0.5496], ["O", "3a", 0, 0, 0.1938], ["O", "9b", 0.0408, 0.8932, 0.6586], ["F", "9b", 0.1311, 0.3833, 0.9486]], "relaxed_in": "r²SCAN", "starting_structure": "a calculated one from the Open Quantum Materials Database"}, "values": {"magnetic_order": "antiferromagnetic", "kind_of_order_is_decided_in_this_method": true, "net_moment_μB_per_formula_unit": 0.0, "site_moments_μB": {"Cu": [0.69, -0.69], "O1": [0.11, -0.11], "O2": [0.07, -0.07]}, "list_of_orders": [{"order": "the ground state's order (spins opposed in none of the Cu–Cu pairs at 3.33 Å and all at 3.47 Å)", "energy_meV_per_magnetic_atom": -18.1}, {"order": "spins opposed in 2/3 of the Cu–Cu pairs at 3.33 Å and all at 3.47 Å", "energy_meV_per_magnetic_atom": -10.9}, {"order": "spins opposed in none of the Cu–Cu pairs at 3.33 Å and 1/3 at 3.47 Å", "energy_meV_per_magnetic_atom": -9.7}, {"order": "spins opposed in 2/3 of the Cu–Cu pairs at 3.33 Å and 2/3 at 3.47 Å", "energy_meV_per_magnetic_atom": -8.6}, {"order": "parallel spins", "energy_meV_per_magnetic_atom": 0}]}, "ground_state": {"method": "r²SCAN", "program": "dft", "energy_above_hull_meV_per_atom": 127}, "notes_on_the_results": {"notes": ["By their coarse meshes of k-points, the list's energies can be several meV off.", "Spins are parallel out to 3.31 Å, and opposed in all of the Cu–Cu pairs at 3.50 Å and in none at 4.35 Å. The spins form alternating (001) layers, 1.5 Å apart.", "This is the lowest state found from ten collinear starts. The list's distances and energies, per Cu, are from rougher runs with fewer k-points, on the structure relaxed from parallel spins. With the two compared states relaxed and with the full k-points, this state lies 21 meV per Cu below parallel spins. The list leaves out further states, from −8.5 up.", "Without a U, the gap in r²SCAN of a compound with moments on an open d shell can be several times too narrow."]}}